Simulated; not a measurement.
{"formula": "CaPd4Si2", "space_group": "P4_2/mnm", "property": "relaxed structure and formation energy", "method": {"name": "r²SCAN", "program": "dft", "known_error": "On alloys and other crystals with few anions or none in our tests, it missed measured formation enthalpies by 0.05 eV per atom and volumes by 1.5% on average. Its competing phases and elements may have used any of our builds. Put on one zero, their energies agreed within 0.13 meV per atom in nine of ten, but about one magnetic run in fifty ended in another state."}, "notes": ["A learned potential took the relaxation's first steps, and DFT finished it. No distortion of lower symmetry was looked for, except any that an order of spins or orbitals brings, so the crystal may be unstable against one.", "The hull is built from a list of measured and predicted phases of these elements, in the same method. Most of those were relaxed by a learned potential and then loosely by DFT, which in a few left the potential's cell as it was.", "In our tests the cohesive energies of 22 transition metals missed by 0.4 eV per atom on average, and a compound carries its elements' errors in proportion.", "The states at the Fermi level are averaged over about 0.1 eV.", "The formation energy is relative to fcc Ca, fcc Pd (ferromagnetic in r²SCAN, unlike the real metal; the moments lower that metal by about 10 meV per Pd atom) and diamond Si.", "Our list of phases has no other structure of this formula, so none was compared."], "structure": {"cell": {"a": 7.831, "c": 3.728}, "sites": [["Ca", "2a", 0, 0, 0], ["Pd", "8i", 0.1774, 0.5741, 0], ["Si", "4f", 0.2707, 0.2707, 0]], "relaxed_in": "r²SCAN", "before_relaxation": {"source": "a calculated one from the Alexandria database", "space_group": "P4_2/mnm", "cell": {"a": 7.892, "c": 3.75}, "sites": [["Ca", "2a", 0, 0, 0], ["Pd", "8i", 0.1779, 0.5732, 0], ["Si", "4f", 0.2699, 0.2699, 0]]}}, "values": {"formation_energy_eV_per_atom": -0.77, "energy_above_hull_meV_per_atom": 21, "cohesive_energy_eV_per_atom": 4.74, "band_gap_eV": 0.0, "states_at_fermi_level_per_eV_per_atom": 0.51, "unenhanced_sommerfeld_coefficient_mJ_per_K2_per_mol_of_atoms": 1.2, "density_g_per_cm3": 7.58, "volume_Å3_per_atom": 16.33, "magnetic_order": "none", "dimensions_of_bonding": 3, "is_polar": false, "nearest_neighbours_Å": {"Pd–Si": 2.45, "Ca–Si": 3.0}, "neighbours": {"Ca": "6 Si (2 at 3.00 and 4 at 3.15 Å), 8 Pd at 3.19 Å and 2 Ca at 3.73 Å [4 more Pd at 3.61 Å]", "Pd": "3 Si (2 at 2.45 and 1 at 2.49 Å), 6 Pd (1 at 2.75, 4 at 2.83 and 1 at 3.01 Å) and 2 Ca at 3.19 Å", "Si": "6 Pd (4 at 2.45 and 2 at 2.49 Å) and 3 Ca (1 at 3.00 and 2 at 3.15 Å)"}, "shortest_distances_of_other_pairs_Å": {"Si–Si": 3.73}, "lowest_mixture_of_other_formulas": [{"formula": "Ca2Pd7Si4", "space_group": "Pmn2_1", "share_of_atoms": 0.782, "formation_energy_eV_per_atom": -0.803, "structure_is_by_analogy": true}, {"formula": "Ca3Pd20Si6", "space_group": "Fm-3m", "share_of_atoms": 0.218, "formation_energy_eV_per_atom": -0.747, "structure_is_from": "Alexandria"}], "energy_above_that_mixture_meV_per_atom": 21}, "notes_on_the_results": {"notes": ["The relaxed crystal is itself among the listed phases, one from Alexandria.", "No lower state came from starting with parallel spins."]}, "run_times": {"relaxation_and_ground_state": ["The learned potential PET-MAD, first guess at the structure, which DFT may not use (14 atoms): 12 s on 4 vCPUs (Intel Xeon).", "r²SCAN single point, 5 runs (14 atoms): from 7 s (160 k-points, light settings) to 76 s (160 k-points, spin-polarised, light settings) on 4 vCPUs, summing to 2.0 min.", "r²SCAN relaxation, 2 runs (14 atoms, 4 steps): 51 s (400 k-points) and 79 s (160 k-points) on 4 vCPUs.", "r²SCAN single point with band energies (14 atoms, 192 k-points, bands at 118 k-points): 10 s on 16 vCPUs (AMD EPYC).", "Together these used 20 vCPU-minutes."]}}